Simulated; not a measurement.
{"formula": "Tl2SeO4", "space_group": "Pnma", "property": "relaxed structure and formation energy", "method": {"name": "r²SCAN", "program": "our DFT code", "known_error": "On oxides and halides in our tests, it missed measured formation enthalpies by 0.07 eV per atom and volumes by 1% on average. Its competing phases and elements may have used any of our builds. Put on one zero, their energies agreed within 0.13 meV per atom in nine of ten, but about one magnetic run in fifty ended in another state."}, "notes": ["The values with spin–orbit coupling rest on a further run, with no atom moved. All the others leave it out. In our tests on six compounds, our DFT code and VASP differed by 0.01 eV per atom on average in the coupling's effect on the formation energy.", "The hull is built from a list of measured and predicted phases of these elements, in the same method. Most of those were relaxed by a learned potential and then loosely by DFT, which in a few left the potential's cell as it was.", "Without spin–orbit coupling, which lowers free atoms of Tl, Pb, Bi and Po, the cohesive energy is too high.", "A label such as Tl1 counts that element's sites, in the structure's order.", "The formation energy is relative to hcp Tl, trigonal Se and O₂ molecules.", "The gap in r²SCAN is typically 20 to 30% too narrow, by our tests.", "With spin–orbit coupling a gap in r²SCAN is usually too narrow, so it needn't be nearer the real one than the gap without."], "caution": "Some of these results are doubtful; see the notes after them.", "structure": {"cell": {"a": 8.008, "b": 5.874, "c": 11.257}, "sites": [["Tl", "4c", 0.0153, 0.25, 0.2226], ["Tl", "4c", 0.3252, 0.25, 0.9186], ["Se", "4c", 0.2933, 0.25, 0.5712], ["O", "4c", 0.2537, 0.25, 0.4265], ["O", "4c", 0.4953, 0.25, 0.5982], ["O", "8d", 0.2077, 0.0176, 0.6277]], "relaxed_in": "r²SCAN", "before_relaxation": {"source": "a measured one from the Crystallography Open Database", "space_group": "Pnma", "cell": {"a": 7.938, "b": 6.084, "c": 10.965}, "sites": [["Tl", "4c", 0.0017, 0.25, 0.2162], ["Tl", "4c", 0.3283, 0.25, 0.9164], ["Se", "4c", 0.2915, 0.25, 0.5784], ["O", "4c", 0.218, 0.25, 0.4399], ["O", "4c", 0.495, 0.25, 0.5768], ["O", "8d", 0.2202, 0.032, 0.6448]]}}, "values": {"formation_energy_eV_per_atom": -0.908, "energy_above_hull_meV_per_atom": 0, "cohesive_energy_eV_per_atom": 3.49, "band_gap_eV": 3.82, "gap_is_direct": true, "least_direct_gap_eV": 3.82, "density_g_per_cm3": 6.92, "volume_Å3_per_atom": 18.91, "magnetic_order": "none", "formation_energy_with_spin_orbit_eV_per_atom": -0.853, "band_gap_with_spin_orbit_eV": 3.63, "least_direct_gap_with_spin_orbit_eV": 3.66, "dimensions_of_bonding": 3, "is_polar": false, "nearest_neighbours_Å": {"Se–O": 1.65, "Tl–O": 2.65}, "neighbours": {"Tl1": "6 O (1 at 2.68, 4 at 2.92 and 1 at 2.99 Å) [2 more O at 3.25 Å]", "Tl2": "5 O (1 at 2.65, 2 at 2.84 and 2 at 3.01 Å) [2 more O at 3.39 Å]", "Se": "4 O (3 at 1.65 and 1 at 1.66 Å) [SeO₄ tetrahedron]", "O1": "1 Se at 1.66 Å and 4 Tl (1 at 2.68, 1 at 2.99 and 2 at 3.01 Å)", "O2": "1 Se at 1.65 Å and 1 Tl at 2.65 Å (Se–O–Tl 165°)", "O3": "1 Se at 1.65 Å and 3 Tl (1 at 2.84 and 2 at 2.92 Å)"}, "shortest_distances_of_other_pairs_Å": {"Tl–Tl": 3.89}, "lowest_mixture_of_other_formulas": [{"formula": "Tl3(SeO4)2", "space_group": "R-3m", "share_of_atoms": 0.531, "formation_energy_eV_per_atom": -0.826, "structure_is_from": "Alexandria"}, {"formula": "Tl2SeO3", "space_group": "P2_1/c", "share_of_atoms": 0.367, "formation_energy_eV_per_atom": -0.916, "structure_is_from": "OQMD"}, {"formula": "Tl2O3", "space_group": "Ia-3", "share_of_atoms": 0.102, "formation_energy_eV_per_atom": -0.783, "structure_is_from": "the Materials Project"}], "energy_above_that_mixture_meV_per_atom": -53}, "measured": ["Measured at 30 K: a = 7.938 Å, b = 6.084 Å and c = 10.965 Å (Journal of Solid State Chemistry 177, 1127, 2004; COD 1533173). The relaxed volume is the same. In the measured cell, the relaxed fractional coordinates put the farthest atom 0.32 Å from its measured place.", "Measured: density 6.875 g/cm³.", "Measured: formation enthalpy -151 kcal/mol (298 K).", "Measured: formation enthalpy -151 kcal/mol, or -0.935 eV/atom (298 K).", "Measured: volume 18.91 Å³/atom (diffraction).", "Measured: volume 18.84 Å³/atom (291 K, diffraction)."], "notes_on_the_results": {"notes": ["DFT reaches this structure both by itself and after a learned potential has taken the relaxation's first steps. No distortion of lower symmetry was looked for, except any that an order of spins or orbitals brings, so the crystal may be unstable against one.", "Through its 6 O, Tl1 shares faces with 2 Tl, edges with 2 Tl, and corners with 4 Tl (Tl–O–Tl 81 to 98°) and 6 Se. Through its 5 O, Tl2 shares edges with 2 Tl and 2 Se, and corners with 6 Tl (Tl–O–Tl 81 to 155°) and 1 Se. Through its 4 O, Se shares edges with 2 Tl, and corners with 7 Tl.", "Another structure of this formula, one from the Materials Project in space group P2_12_12_1, lies 2 meV per atom below the crystal, which counts as a tie, and has nearly the same volume.", "No moments survive from a start with parallel spins.", "The band gap is direct, at a point near k = (0.36, 0, 0). The conduction bands are as low at a point near k = (0.5, 0.33, 0), to within 0.01 eV. Here k is in the reciprocal axes of the conventional cell.", "Its band edges weren't searched for again with spin–orbit coupling, so its gap with that may be too wide."]}, "run_times": {"relaxation_and_ground_state": ["The learned potential PET-MAD, first guess at the structure, which DFT may not use (28 atoms): 12 s on 4 vCPUs (AMD EPYC).", "Our DFT code, r²SCAN single point, 3 runs (28 atoms): from 19 s (12 k-points) to 43 s (24 k-points, spin-polarised) on 4 vCPUs (AMD EPYC), summing to 1.8 min.", "Our DFT code, r²SCAN relaxation, 4 runs (28 atoms): from 9 s (12 k-points, 3 steps) to 30 s (16 k-points, 9 steps) on 16 vCPUs (AMD EPYC), summing to 77 s.", "Our DFT code, r²SCAN single point with band energies, 2 runs (28 atoms, 16 k-points): 12 s (bands at 13 k-points) and 22 s (bands at 60 k-points) on 16 vCPUs (AMD EPYC).", "Our DFT code, r²SCAN+SOC single point with band energies (28 atoms, 12 k-points, bands at 15 k-points): 44 s on 16 vCPUs (AMD EPYC).", "Together these used 49 vCPU-minutes."]}}